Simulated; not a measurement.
{"formula": "Ba2LaPuO6", "space_group": "P2_1/c", "property": "refractive index and optical absorption", "method": {"name": "r²SCAN by independent particles, moved to HSE06's gap, without excitons, local fields, phonons or spin–orbit coupling", "program": "dft", "known_error": "We have no test on magnets, and in our tests on 54 other crystals with direct gaps over 1.2 eV, it missed the refractive index measured below the gap by 3% on average."}, "notes": ["Spin–orbit coupling, which is left out, splits a partly filled f shell, and may change the gap and this spectrum markedly.", "The onsets share the error of HSE06's gap. We have no test on such magnets, and in our tests on four magnetic dioxides of actinides HSE06 missed the measured gap by 0.3 eV on average.", "The remaining notes are on the crystal's structure and ground state.", "A partly filled 5f shell has several states in r²SCAN, and a calculation can end in one that is up to 0.1 eV per atom above the lowest, with another gap and another ranking of the magnetic orders.", "r²SCAN puts the filled 5f levels of plutonium too high and the empty ones too low, so the real gap may be much wider than r²SCAN's, as it was by 1.5 to 2 eV in our tests of three dioxides.", "r²SCAN can choose the wrong magnetic order, or give one to a crystal that really has none."], "caution": "Some of these results are doubtful; see the notes after them.", "values": {"refractive_index_at_long_wavelengths": 2.01, "electronic_permittivity": 4.02, "refractive_index_at_589_nm": 2.05, "refractive_index_at_589_nm_by_polarisation": {"nearly perpendicular to the ab plane": 2.04, "along b": 2.05, "at 3° from a": 2.06}, "birefringence_at_long_wavelengths": 0.015, "birefringence_at_589_nm": 0.016, "abbe_number": 33, "onset_of_direct_absorption_at_1_per_μm_eV": 4.02, "onset_above_band_gap_eV": 0.78, "onset_of_direct_absorption_at_10_per_μm_eV": 5.08, "direct_absorption_at_589_nm_per_μm": 0, "efficiency_of_an_ideal_solar_cell_0.5_μm_thick_by_direct_absorption_percent": 0.3}, "structure": {"cell": {"a": 6.272, "b": 6.274, "c": 10.813, "beta": 125.15}, "sites": [["Ba", "4e", 0.2584, 0.0261, 0.7503], ["La", "2a", 0, 0, 0], ["Pu", "2d", 0.5, 0, 0.5], ["O", "4e", 0.1816, 0.0215, 0.2652], ["O", "4e", 0.2778, 0.7054, 0.0437], ["O", "4e", 0.344, 0.2313, 0.0472]], "relaxed_in": "r²SCAN", "starting_structure": "a calculated one from the Alexandria database"}, "ground_state": {"method": "r²SCAN", "program": "dft", "energy_above_hull_meV_per_atom": 0, "magnetic_order": "antiferromagnetic"}, "notes_on_the_results": {"notes": ["Every transition is moved up by 1.82 eV, which makes the least direct gap 3.24 eV, as in HSE06. That is also its band gap.", "The transition across r²SCAN's least direct gap is forbidden or nearly so: its Kane energy 2|p|²/m is under 0.01 eV. The first transition at that point whose mean Kane energy is 1 eV or more lies 3.04 eV higher.", "Direct absorption that is under 1 per μm, but can still matter in a thick piece, begins at the least direct gap of 3.24 eV.", "Some polarisation reaches 1 per μm at 3.99 eV, and each has done so by 4.47 eV. But they don't all reach it at once until 4.89 eV.", "Up to 10 eV, the mean ε₂, smoothed by 0.1 eV, has peaks of 2.3 at 5.4 eV, 5.4 at 6.7 eV and 5.5 at 8.8 eV.", "The shift exceeds the gap that it corrects, so the strength of the absorption near the edge is uncertain. Where that absorption is strong, the index is uncertain too, even at long wavelengths. In a magnet one shift for all transitions is crude, and those within an ion's own shell, which colour many such crystals, are missing. With Pu, spin–orbit coupling could lower the edge by anything from almost nothing to about 1.2 eV, and no value from this spectrum is corrected for that. If p, d or f levels of Pu form a band edge, spin–orbit coupling mixes them, which can brighten a weak or forbidden transition, though not one that parity forbids, and can shrink the spread between polarisations. r²SCAN misplaces the f levels of La and Pu, so the transitions from or to them are unreliable.", "The remaining notes are on the crystal's structure and ground state.", "The ground state's moments on plutonium are the spins alone, without the orbital moments that spin–orbit coupling brings. The real moments on plutonium, and their order, may be quite different, or they may vanish."]}, "run_times": {"this_property": ["HSE06 single point with band energies (40 atoms, 12 k-points, bands at 7 k-points, spin-polarised): 54 min on 32 vCPUs (Intel Xeon).", "PBEsol+U single point, 2 runs (40 atoms, 9 k-points, spin-polarised): 68 to 87 s each on 4 vCPUs (Intel Xeon).", "PBEsol+U search for the lowest filling of the orbitals (40 atoms, 9 k-points, spin-polarised, light settings): 4.4 min on 16 vCPUs (AMD EPYC).", "HSE06 single point with band energies, with its SCF unconverged, 2 runs (40 atoms, 12 k-points, bands at 7 k-points, spin-polarised): 3.9 to 24 min each on 32 vCPUs.", "r²SCAN single point with independent-particle optics, 2 runs (40 atoms, 54 k-points, spin-polarised): 5.6 min (1 k-point for the optics, 190 empty bands) and 2.4 h (275 empty bands, k·p interpolation between the k-points) on 16 vCPUs (Intel Xeon).", "Together these used 85 vCPU-hours."]}}